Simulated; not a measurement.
{"formula": "K2LiFeF6", "space_group": "Fm-3m", "property": "magnetic ground state among collinear orders", "method": {"name": "r²SCAN+U (U = 2.5 eV on Fe)", "program": "dft", "known_error": "On oxides and halides with a U in our tests, it told rightly whether a magnet has a net moment or is an antiferromagnet in 158 of 184, missed measured ordered moments by 0.3 μB on average, and gave an order to 10 of 11 that really have none. Its competing phases and elements may have used any of our builds. Put on one zero, their energies agreed within 0.13 meV per atom in nine of ten, but about one magnetic run in fifty ended in another state."}, "notes": ["The moments are spins alone, and a site's is that within a sphere whose radius is about 0.4 of its atom's shortest bond.", "In our tests on five chlorides and bromides, the gap in r²SCAN with a U was up to 1.5 eV too narrow. We have tested no fluoride, whose gap may be several eV too narrow."], "caution": "Some of these results are doubtful; see the notes after them.", "structure": {"cell": {"a": 7.987}, "sites": [["K", "8c", 0.25, 0.25, 0.25], ["Li", "4a", 0, 0, 0], ["Fe", "4b", 0.5, 0.5, 0.5], ["F", "24e", 0.2568, 0, 0]], "relaxed_in": "r²SCAN+U (U = 2.5 eV on Fe)", "starting_structure": "a calculated one from the Materials Project"}, "values": {"magnetic_order": "antiferromagnetic", "kind_of_order_is_decided_in_this_method": true, "net_moment_μB_per_formula_unit": 0.0, "site_moments_μB": {"Fe": [4.08, -4.08], "F": [0.09, -0.09]}, "list_of_orders": [{"order": "the ground state's order (spins opposed in 2/3 of the Fe–Fe pairs at 5.65 Å)", "energy_meV_per_magnetic_atom": -1.4}, {"order": "spins opposed in half of the Fe–Fe pairs at 5.65 Å", "energy_meV_per_magnetic_atom": -1.1}, {"order": "parallel spins", "energy_meV_per_magnetic_atom": 0}, {"order": "no moments", "energy_meV_per_magnetic_atom": 3406}]}, "ground_state": {"method": "r²SCAN+U", "program": "dft", "energy_above_hull_meV_per_atom": 0}, "notes_on_the_results": {"notes": ["By their coarse meshes of k-points, the list's energies can be several meV off.", "Spins are opposed in 2/3 of the Fe–Fe pairs at 5.65 Å and in none at 7.99 Å. The spins form alternating (100) layers, 4.0 Å apart.", "This is the lowest state found from four collinear starts. The list's distances and energies, per Fe, are from rougher runs with fewer k-points, on the structure relaxed from parallel spins. With the full k-points, and relaxed only where that promised a gain, this state lies 1.4 meV per Fe below parallel spins. Relaxing this order promised next to no gain, so its structure is the one to which the parallel start relaxed. In the list, the state at +3406 is a metal."]}}